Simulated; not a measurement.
{"formula": "YSc2Pd9", "space_group": "P4/mmm", "property": "plasma frequency and Fermi velocity", "method": {"name": "r²SCAN", "program": "The DFT code and BoltzTraP2 26.3.1", "known_error": "In our tests on 28 metals, its plasma frequencies missed the measured ones by 13% in the median and were mostly too high, most of all in the magnets Fe and FeSn, at 1.7 and 2.6 times the measured."}, "notes": ["BoltzTraP2 interpolated the bands from 1734 irreducible k-points. The sums over the Fermi surface are at 300 K, without spin–orbit coupling. The plasma frequency is Drude's, unscreened. All electrons are taken to have one mean free path λ, which isn't calculated. Correlations that make electrons heavier are left out."], "values": {"plasma_frequency_eV": 4.33, "rms_fermi_velocity_1e5_m_per_s": 4.56, "resistivity_times_mean_free_path_1e-16_ohm_m2": 14.4, "lowest_plasma_frequency_eV": 3.98, "highest_plasma_frequency_eV": 4.49, "resistivity_times_mean_free_path_along_best_axis_1e-16_ohm_m2": 13.9, "resistivity_times_mean_free_path_along_worst_axis_1e-16_ohm_m2": 15.6}, "structure": {"cell": {"a": 4.023, "c": 12.002}, "sites": [["Y", "1a", 0, 0, 0], ["Sc", "2g", 0, 0, 0.3373], ["Pd", "1c", 0.5, 0.5, 0], ["Pd", "2e", 0, 0.5, 0.5], ["Pd", "2h", 0.5, 0.5, 0.3368], ["Pd", "4i", 0, 0.5, 0.1749]], "relaxed_in": "r²SCAN", "starting_structure": "a calculated one from the Alexandria database"}, "ground_state": {"method": "r²SCAN", "program": "dft", "energy_above_hull_meV_per_atom": 4, "magnetic_order": "none"}, "notes_on_the_results": {"notes": ["The plasma frequency is 4.49 eV in the ab plane and 3.98 along c, with a root mean square of 4.33. On their own k-mesh, these sums have 0.56 states per eV and atom at the Fermi level.", "The resistivity times λ is 13.9 × 10⁻¹⁶ Ω m² in the ab plane and 15.6 along c, with a harmonic mean of 14.4."]}, "run_times": {"this_property": ["r²SCAN single point with band energies (12 atoms, 256 k-points, bands at 50 k-points): 22 s on 4 vCPUs (AMD EPYC).", "r²SCAN single point with band energies, 10 runs (12 atoms, 256 k-points): from 13 s (bands at 115 k-points) to 69 s (bands at 684 k-points) on 16 vCPUs, summing to 4.5 min.", "BoltzTraP2, band interpolation and Boltzmann transport, 5 runs (12 atoms, 9 bands): from 8 s (50 irreducible k-points) to 27 s (1,734 irreducible k-points) on 4 vCPUs (AMD EPYC), summing to 70 s.", "Together these used 78 vCPU-minutes."]}}